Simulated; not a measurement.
{"formula": "Na3LiCe3S8", "space_group": "R-3m", "property": "effective masses", "method": {"name": "r²SCAN without spin–orbit coupling or phonons, as the bare bands' conductivity masses, averaged over each edge's carriers at 300 K", "program": "The DFT code and BoltzTraP2 26.3.1"}, "notes": ["A carrier's mass is the harmonic mean over directions.", "The distance to the next band is the least at one k-point, among the states within 0.1 eV of the edge.", "A density-of-states mass gives the effective density of states at 300 K, and can lie under the conductivity mass where a band isn't parabolic.", "Values are capped at 50 mₑ. A heavier mass is only rough, and the interpolation's noise can make it far too light.", "Coordinates of k are in the reciprocal axes of the conventional cell.", "The remaining notes are on the crystal's structure and ground state.", "r²SCAN leaves the 4f electron of trivalent Ce at the Fermi level, which can make an insulator a metal. A partly filled 4f shell has several states in r²SCAN, and a calculation can end in one that is up to 0.1 eV per atom above the lowest."], "caution": "Some of these results are doubtful; see the notes after them.", "values": {"electron_mass_mₑ": "over 50", "electron_masses_by_direction_mₑ": {"in the ab plane": "over 50", "along c": "over 50"}, "electron_density_of_states_mass_mₑ": 35, "effective_density_of_conduction_states_at_300_K_per_cm3": 5.1e+21, "conduction_bottom_at": "Γ", "distance_to_the_next_conduction_band_eV": 0.0, "hole_mass_mₑ": 1.9, "hole_masses_by_direction_mₑ": {"in the ab plane": 1.8, "along c": 2.2}, "hole_density_of_states_mass_mₑ": 4.2, "effective_density_of_valence_states_at_300_K_per_cm3": 2.2e+20, "valence_top_at": "zone-boundary point k = (0, 0.5, 1)", "distance_to_the_next_valence_band_eV": 0.06}, "structure": {"cell": {"a": 8.038, "c": 19.569}, "sites": [["Na", "9d", 0.5, 0, 0.5], ["Li", "3a", 0, 0, 0], ["Ce", "9e", 0.5, 0, 0], ["S", "6c", 0, 0, 0.2541], ["S", "18h", 0.1634, 0.8366, 0.5941]], "relaxed_in": "r²SCAN", "starting_structure": "a calculated one from the Alexandria database"}, "ground_state": {"method": "r²SCAN", "program": "dft", "energy_above_hull_meV_per_atom": 80, "magnetic_order": "none"}, "notes_on_the_results": {"notes": ["Electrons, whose edge lies at Γ: 52 mₑ in the ab plane and 1400 along c, with a harmonic mean of 77. Their density-of-states mass, with all bands and valleys, is 34.8 mₑ. At the edge's own wavevector, the next band lies 0.03 eV higher. Among the states within 0.1 eV of the edge, that vertical distance falls to zero.", "HSE06 puts the conduction bottom at zone-boundary point k = (0, 0, 1.5), so the electrons' masses may differ from these.", "With spin–orbit coupling the conduction bottom is at the zone-boundary point k = (0, 0, 1.5), so the electrons' masses may differ from these.", "The gap of these bands, 0.92 eV, is well under HSE06's with spin–orbit coupling, 1.66, so their edges may be other states than the real ones, or have other shapes.", "The conduction band may be cerium's 4f, which r²SCAN misplaces.", "The remaining notes are on the crystal's structure and ground state.", "At its size, the gap in r²SCAN is typically 20 to 40% too narrow, by our tests, and can be under half the real one.", "Its Ce comes out tetravalent, with no moment, which is doubtful in a compound without N, O, F or Cl: in our tests Ce was trivalent in all 30 such compounds that had a gap and a measured structure, though most of their formulas ask for that. So the real crystal, if it exists, may have moments on Ce, and then a narrower gap or none, whatever the method's usual error."], "on_the_method": {"known_error": "We have no test on bands as narrow as its electrons', whose masses depend strongly on the functional, and whose real carriers often hop as small polarons."}}, "run_times": {"this_property": ["r²SCAN single point with band energies, 2 runs (15 atoms, 4×4×4 k-mesh): 17 s (bands at 14 k-points) and 19 s (bands at 19 k-points) on 4 vCPUs (Intel Xeon).", "r²SCAN single point with band energies, 4 runs (15 atoms, 4×4×4 k-mesh): from 8 s (bands at 260 k-points) to 47 s (bands at 320 k-points) on 16 vCPUs, summing to 83 s.", "BoltzTraP2, band interpolation and Boltzmann transport (15 atoms, 19 bands, 390 irreducible k-points): 20 s on 4 vCPUs (Intel Xeon).", "Together these used 26 vCPU-minutes."]}}